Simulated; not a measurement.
{"formula": "KLiVF6", "space_group": "C2", "property": "refractive index and optical absorption", "method": {"name": "r²SCAN+U by independent particles, moved to HSE06's gap, without excitons, local fields, phonons or spin–orbit coupling", "program": "dft", "known_error": "We have no test on magnets, and in our tests on 54 other crystals with direct gaps over 1.2 eV, it missed the refractive index measured below the gap by 3% on average."}, "notes": ["The onsets share the error of HSE06's gap. In our tests on 44 magnetic insulators of 3d metals, HSE06 missed the measured gap, mostly an edge of absorption, by 0.7 eV on average, and was usually too wide.", "Coordinates of k are in the reciprocal axes of the conventional cell.", "The remaining notes are on the crystal's structure and ground state.", "The crystal's structure is within 0.1 Å of space group P312.", "In our tests on five chlorides and bromides, the gap in r²SCAN with a U was up to 1.5 eV too narrow. We have tested no fluoride, whose gap may be several eV too narrow.", "r²SCAN+U can choose the wrong magnetic order, or give one to a crystal that really has none.", "A U can give moments to a compound with one d electron that really has none, as it does the metal SrVO₃, and VO₂, whose ions really pair.", "With a U, an order of the d orbitals can distort a crystal far more than it really does."], "caution": "Some of these results are doubtful; see the notes after them.", "structure": {"cell": {"a": 5.167, "b": 8.944, "c": 5.675, "beta": 90.11}, "sites": [["K", "2a", 0, 0, 0], ["Li", "2b", 0, 0.6719, 0.5], ["V", "2b", 0, 0.3354, 0.5], ["F", "4c", 0.1238, 0.4905, 0.6817], ["F", "4c", 0.1668, 0.1954, 0.6838], ["F", "4c", 0.205, 0.8169, 0.6872]], "relaxed_in": "r²SCAN+U (U = 1 eV on V)", "starting_structure": "a calculated one from the Alexandria database"}, "values": {"refractive_index_at_long_wavelengths": 1.47, "electronic_permittivity": 2.16, "refractive_index_at_589_nm": 1.48, "refractive_index_at_589_nm_by_polarisation": {"at 43° from a": 1.47, "at 43° from c": 1.49, "along b": 1.49}, "birefringence_at_long_wavelengths": 0.018, "birefringence_at_589_nm": 0.019, "abbe_number": 47, "onset_of_direct_absorption_at_1_per_μm_eV": 6.26, "onset_above_band_gap_eV": 2.85, "onset_of_direct_absorption_at_10_per_μm_eV": 6.6, "direct_absorption_at_589_nm_per_μm": 0, "efficiency_of_an_ideal_solar_cell_0.5_μm_thick_by_direct_absorption_percent": 0.3}, "ground_state": {"method": "r²SCAN+U", "program": "dft", "energy_above_hull_meV_per_atom": 11, "magnetic_order": "ferromagnetic", "kind_of_order_is_decided_in_this_method": false}, "notes_on_the_results": {"notes": ["Every transition is moved up by 1.91 eV, which makes the least direct gap 3.41 eV, as in HSE06. That is also its band gap.", "The transition across r²SCAN+U's least direct gap, at the zone-boundary point k = (0.5, 0.5, −0.5), is forbidden or nearly so: its Kane energy 2|p|²/m is under 0.01 eV. No transition at that point up to 3.0 eV higher has a mean Kane energy of 1 eV.", "Direct absorption that is under 1 per μm, but can still matter in a thick piece, begins at the least direct gap of 3.41 eV.", "Some polarisation reaches 1 per μm at 3.48 eV, but from 3.55 to 6.24 eV none does, and only at 6.29 eV do they all. The first polarisation lies along b and the last at 12° from c, 90° apart. In between, the strongest absorption falls back to 0.00 per μm, at 3.73 eV.", "Up to 10 eV, the mean ε₂, smoothed by 0.1 eV, has peaks of 2.4 at 6.8 eV, 2.0 at 7.6 eV and 1.5 at 9.1 eV.", "The shift exceeds the gap that it corrects, so the strength of the absorption near the edge is uncertain. Where that absorption is strong, the index is uncertain too, even at long wavelengths. In a magnet one shift for all transitions is crude, and those within an ion's own shell, which colour many such crystals, are missing.", "A weaker band lies below the main absorption, and the onset at 1 per μm may be either's.", "The remaining notes are on the crystal's structure and ground state.", "The crystal's relaxation began in space group P312 with 9 atoms in the primitive cell, and didn't keep that symmetry.", "The magnetic order is undecided, since the lowest states are too close to rank with confidence."]}, "run_times": {"this_property": ["HSE06 single point with band energies (9 atoms, 63 k-points, bands at 6 k-points, spin-polarised): 50 s on 16 vCPUs (Intel Xeon).", "r²SCAN+U single point with independent-particle optics (9 atoms, 360 k-points, 180-point k-mesh for the optics, 68 bands, k·p interpolation between the k-points, spin-polarised): 44 s on 16 vCPUs (Intel Xeon).", "r²SCAN+U single point with independent-particle optics (9 atoms, 360 k-points, 1 k-point for the optics, 18 empty bands, spin-polarised): 53 s on 16 vCPUs (Intel Xeon).", "Together these used 39 vCPU-minutes."]}}